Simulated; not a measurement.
{"formula": "AgCd2GaS4", "space_group": "Pmn2_1", "property": "electronic permittivity and Born charges", "method": {"name": "HSE06 perturbation theory, with the ions held, on the structure from r²SCAN", "program": "dft", "known_error": "In our tests of HSE06 on 19 crystals without moments, the electronic permittivity was typically 2% from the measured one, and at worst 35% too low."}, "notes": ["The indices and the reflectance, at normal incidence, hold well below the gap and above the vibrations, and the polarisability is by Clausius and Mossotti's relation. A single permittivity is a mean over directions, and the single index and the reflectance follow from the mean electronic permittivity. The principal indices are listed lowest first, and the birefringence is their spread.", "Tensors have x along a and y in the plane of a and b, and a Born tensor is that of the atom at its site's listed position, with a row for each direction of the field. An element's sites are numbered in the structure's order.", "The structure's stability wasn't tested in HSE06.", "The remaining notes are on the crystal's structure and ground state.", "r²SCAN puts Cu's and Ag's filled d levels too high, so such a compound's gap is typically 0.6 to 1.1 eV too narrow, and can close."], "structure": {"cell": {"a": 8.179, "b": 6.925, "c": 6.632}, "sites": [["Ag", "2a", 0, 0.1595, 0], ["Cd", "4b", 0.2471, 0.324, 0.496], ["Ga", "2a", 0, 0.8227, 0.4998], ["S", "2a", 0, 0.1338, 0.6144], ["S", "2a", 0, 0.8198, 0.1556], ["S", "4b", 0.2325, 0.675, 0.6125]], "relaxed_in": "r²SCAN", "starting_structure": "a measured one from the Crystallography Open Database"}, "values": {"electronic_permittivity": 5.34, "refractive_index": 2.31, "principal_refractive_indices": [2.297, 2.308, 2.328], "birefringence": 0.031, "reflectance_below_the_gap": 0.157, "electronic_polarisability_Å3_per_formula_unit": 26.5, "electronic_permittivity_tensor": [[5.33, 0, 0], [0, 5.28, 0], [0, 0, 5.42]], "born_charges_e": [{"site": "Ag", "mean": 1.08, "tensor": [[1.17, 0, 0], [0, 0.95, -0.04], [0, -0.01, 1.11]]}, {"site": "Cd", "mean": 2.22, "tensor": [[2.14, -0.02, -0.09], [0.11, 2.24, -0.01], [0.08, -0.02, 2.29]]}, {"site": "Ga", "mean": 2.66, "tensor": [[2.63, 0, 0], [0, 2.6, 0.09], [0, -0.06, 2.74]]}, {"site": "S1", "mean": -2.02, "tensor": [[-1.94, 0, 0], [0, -2.56, -0.13], [0, -0.13, -1.58]]}, {"site": "S2", "mean": -2.04, "tensor": [[-2.01, 0, 0], [0, -1.47, -0.16], [0, -0.18, -2.65]]}, {"site": "S3", "mean": -2.05, "tensor": [[-2.06, 0.46, -0.35], [0.37, -2.0, 0], [-0.33, -0.01, -2.1]]}]}, "ground_state": {"method": "r²SCAN", "program": "dft", "energy_above_hull_meV_per_atom": 0, "magnetic_order": "none"}, "notes_on_the_results": {"notes": ["The field's k-mesh was a little too coarse. So the response is corrected by two thirds of the change that r²SCAN shows from that mesh to a converged one, since HSE06's electronic permittivity changed by about that share in our tests. Uncorrected, its mean is 5.27."]}, "run_times": {"this_property": ["HSE06 single point (16 atoms, 3×3×3 k-mesh): 74 s on 16 vCPUs (AMD EPYC).", "HSE06 DFPT permittivity and Born charges with their ground state (16 atoms, 3×3×3 k-mesh): 27 min on 16 vCPUs (Intel Xeon).", "r²SCAN DFPT permittivity and Born charges with their ground state, 2 runs (16 atoms): 2.0 min (3×3×3 k-mesh) and 9.3 min (48 k-points, 640-point k-mesh for the field's response in a reduced basis) on 16 vCPUs.", "Together these used 10 vCPU-hours."]}}